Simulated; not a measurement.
{"formula": "Rb2PbThSe4", "space_group": "P2/m", "property": "electric field gradients and quadrupole couplings", "method": {"name": "r²SCAN+rVV10", "program": "dft", "known_error": "In our tests on 74 crystals, 83 quadrupole couplings of various elements lay typically 10% from the measured ones, and within 25% four times in five, though small ones can be far off."}, "notes": ["The gradients are for atoms at rest. Vzz is the tensor's principal value of largest size. A coupling is the size of eQVzz/h, for the isotope's tabulated quadrupole moment Q (Stone, IAEA, INDC(NDS)-0833, 2021). A site's number counts its element's sites in the structure's order.", "Spin–orbit coupling is left out, which can move the gradients at and beside Pb and Th. In our tests it moved some heavy elements' by next to nothing, and Bi's in Bi₂Se₃ by over half.", "We haven't compared a gradient at Pb and Th with measurement, so the known error doesn't cover it."], "caution": "Some of these results are doubtful; see the notes after them.", "structure": {"cell": {"a": 7.649, "b": 4.393, "c": 8.235, "beta": 107.54}, "sites": [["Rb", "1a", 0, 0, 0], ["Rb", "1e", 0.5, 0.5, 0], ["Pb", "1f", 0, 0.5, 0.5], ["Th", "1g", 0.5, 0, 0.5], ["Se", "2m", 0.2542, 0, 0.7057], ["Se", "2n", 0.2792, 0.5, 0.2973]], "relaxed_in": "r²SCAN+rVV10", "starting_structure": "a calculated one from the Alexandria database"}, "values": {"sites": {"Rb1": {"Vzz_1e21_V_per_m2": -3.36, "asymmetry": 0.48, "Vzz_axis": "at 49° to its shortest bond (to Se)", "isotope": "87Rb", "quadrupole_coupling_size_MHz": 10.9, "highest_NQR_line_MHz": 5.63}, "Rb2": {"Vzz_1e21_V_per_m2": -4.5, "asymmetry": 0.32, "Vzz_axis": "at 46° to its shortest bond (to Se)", "isotope": "87Rb", "quadrupole_coupling_size_MHz": 14.5, "highest_NQR_line_MHz": 7.38}, "Pb": {"Vzz_1e21_V_per_m2": 6.53, "asymmetry": 0.13}, "Th": {"Vzz_1e21_V_per_m2": 16.2, "asymmetry": 0.86, "isotope": "229Th", "quadrupole_coupling_size_MHz": 1216, "highest_NQR_line_MHz": 329}, "Se1": {"Vzz_1e21_V_per_m2": -7.34, "asymmetry": 0.18}, "Se2": {"Vzz_1e21_V_per_m2": 3.91, "asymmetry": 0.26}}}, "ground_state": {"method": "r²SCAN+rVV10", "program": "dft", "energy_above_hull_meV_per_atom": 0, "magnetic_order": "none"}, "notes_on_the_results": {"notes": ["Where the asymmetry is near 1, Vzz's sign and axis say little.", "The remaining notes are on the crystal's structure and ground state.", "Spin–orbit coupling narrows the gap in r²SCAN+rVV10 little, if at all. In our tests on such compounds of Pb, Bi or Po, that gap was typically 20 to 30% narrower than HSE06's, which may itself be too wide."]}, "run_times": {"this_property": ["r²SCAN+rVV10 single point with electric field gradients (8 atoms, 144 k-points): 30 s on 4 vCPUs (Intel Xeon)."]}}